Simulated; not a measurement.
{"step": "CHCHCHC* → CCHCHC* + H*", "face": "TiN(100)", "about": "Part of a network of reactions for the thermal atomic layer deposition of TiN on itself. The slab was cut from the crystal at rev-vdW-DF2's lattice (a = 4.230 Å), and is 6.4 Å thick, with its lowest 50% of atoms held and N and Ti outermost. In rev-vdW-DF2 it had the lowest surface energy of 6 endings with the film's own formula, of 6 low-index faces that aren't polar, each in its smallest cell. In rev-vdW-DF2's tests of this slab with Cl, CO and an adatom, a finer k-mesh than the energies' moved an energy of adsorption by up to 0.03 eV (1.4%), a wider cell (where the site was the same) by 0.010 eV (0.5%), and more held layers by 0.12 eV (6.2%), where the percentages are of those energies' mean size. Its low work function can bring the program's warning of density in the vacuum, but 7.5 Å more vacuum moved the energies of NH₃, NH₂ and Br by under 0.001 eV (0.1% of their binding). Vibrations are taken on a rigid slab, so by the reduced mass the stretch of a bond to one of its N, other than H's, can be a quarter or more too low.", "method": "Plane-wave PAW DFT in our DFT code. rev-vdW-DF2 made the structures and vibrations, from starts that learned potentials proposed, and r²SCAN+rVV10, optB88-vdW and RPBE are single points on those structures. optB88-vdW is close kin to rev-vdW-DF2, so their agreement shows little, and RPBE has no dispersion, so it binds large fragments too weakly. A star marks what is adsorbed. Each fragment is alone in its cell on a clean face, where a film that grows is crowded and rough. Energies are electronic, with no zero-point energy unless they say so. The slab is Ti48N48, with its lowest 48 atoms held, in a cell of 1.07 nm² by 22.5 Å, with a dipole correction. Its k-mesh is 2×2 shifted for structures and 3×3 for energies, which are extrapolated from a Gaussian smearing of 0.2 eV. Each energy had a search for lower electronic states. rev-vdW-DF2's also tested for a magnet, and the other methods have spin only where it found one. Wavenumbers are with the slab held still, so by the reduced mass the stretch of a bond to one of its atoms is too low, by up to about half where that atom is much the lighter. Reactants and products are each at their lowest found, and apart, from runs that aren't among those timed here. Atoms count as bonded within 1.22 times the sum of their covalent radii plus 0.1 Å, and hollows of different stacking aren't told apart.", "search": "The learned potential PET-MAD began 18 scans and 40 guesses with the bonds half made, and refined the lowest, which it also tried at 24 other places. Another learned potential climbed from 32 copies of the lowest tops. DFT tried 1 of the lowest paths, and a lower one may exist. Moves between sites and conformers are taken to be faster than the step. One calculator jumped between all these structures, which is the likely cause of any warning on its trajectory's energy.", "known_errors": ["Against 15 barriers of small molecules on Ru, Rh, Ir and NiAl, derived from measurements (three are those of functionals that match molecular beams, one of them RPBE), the mean absolute error was 0.41 eV (46% of the mean size) in rev-vdW-DF2, 0.50 (55%) in r²SCAN+rVV10, 0.35 (39%) in optB88-vdW and 0.16 (18%) in RPBE. On average rev-vdW-DF2 put the 7 from the gas 0.56 eV (77%) too low, the 5 splittings on the surface 0.29 eV (31%) too low and the 3 recombinations 0.28 eV (22%) too high. In rev-vdW-DF2, 29 differences between them of over 0.2 eV (0.87 on average) were 58% off, and 86% had the right sign. So rev-vdW-DF2 missed our pass mark (0.2 eV and 25%, with differences under 50% off and 85% right in sign). RPBE met it. Trends between faces are barely tested. No measured case had a halogen, a precursor or a large ligand, or was on Mo or a silicide.", "A random 162 steps were searched again on PET-MAD alone, about three times as hard and from another seed. In rev-vdW-DF2 its top was over 0.1 eV lower (about 14% of a typical barrier) in 24, and that much higher in 11. Only 10 of the lower ones were converged saddles that lead to the products, and those were at most 0.5 eV lower.", "As a test of the program alone, VASP made r²SCAN+rVV10 single points on the same structures for 1099 steps of smaller fragments without spin. Its barriers differed from our DFT code's by a mean 0.004 eV (0.6% of their mean size), and by at most 0.03."], "outcome": "The top is a saddle that was converged on DFT's forces, with a negative curvature along its mode. DFT relaxations from its two sides gave the structures before and after it. Those could stop at 0.05 eV/Å, so either may be a shelf and no true minimum.", "top_above_the_reactants_eV": {"rev-vdW-DF2": 1.41, "r²SCAN+rVV10": 1.48, "optB88-vdW": 1.53, "RPBE": 1.84, "range": "0.43 eV, 27% of their mean size (0.12 eV without RPBE)"}, "reaction_energy_eV": {"rev-vdW-DF2": 1.04, "r²SCAN+rVV10": 1.05, "optB88-vdW": 1.11, "RPBE": 1.35, "range": "0.31 eV, 27% of their mean size (0.07 eV without RPBE)", "signs": "agree"}, "rates": {"about": "By transition-state theory, at kT/h over the highest in free energy of the top and the two sides, with no tunnelling, diffusion or count of equivalent paths. Where two fragments meet, a constant is per site, and is to be multiplied by both coverages. The adsorbate's atoms vibrate harmonically on a rigid slab, with imaginary modes and those under 50 cm⁻¹ raised to that, which understates the entropy of what is loosely bound.", "°C": [200, 300, 400], "forward": {"rev-vdW-DF2_zero_point_change_to_the_top_eV": -0.15, "rev-vdW-DF2_prefactor_over_the_top_at_300_°C_per_s": "1.8e+12", "log10_rate_constant_per_s": {"rev-vdW-DF2": [-1.2, 1.1, 2.8], "r²SCAN+rVV10": [-2.0, 0.5, 2.3], "optB88-vdW": [-2.5, 0.1, 1.9], "RPBE": [-5.8, -2.7, -0.4], "range": [4.6, 3.8, 3.2], "range_without_RPBE": [1.3, 1.0, 0.9]}}, "backward": {"rev-vdW-DF2_zero_point_change_to_the_top_eV": -0.03, "rev-vdW-DF2_prefactor_over_the_top_at_300_°C_per_s": "4.7e+12", "log10_rate_constant_per_s": {"rev-vdW-DF2": [9.0, 9.6, 10.1], "r²SCAN+rVV10": [8.4, 9.1, 9.7], "optB88-vdW": [8.4, 9.2, 9.7], "RPBE": [7.7, 8.6, 9.2], "range": [1.3, 1.0, 0.9], "range_without_RPBE": [0.6, 0.5, 0.4]}}}, "in_rev-vdW-DF2": {"apart": {"CHCHCHC*": "C to 1 N and 2 Ti; C to 1 Ti", "CCHCHC*": "C to 1 N and 2 Ti (×2); C to 1 Ti (×2)", "H*": "H to 1 Ti"}, "along_the_path": {"before": {"eV_against_the_top_on_the_structures_mesh": -0.63, "parting_C6–H7_Å": 1.14, "bonded": "C to 1 N and 2 Ti (×2); C to 1 Ti (×2)"}, "top": {"eV_against_the_top_on_the_structures_mesh": 0.0, "parting_C6–H7_Å": 1.76, "bonded": "C to 1 N and 2 Ti (×2); C to 1 Ti (×2); H to 1 Ti"}, "after": {"eV_against_the_top_on_the_structures_mesh": -0.28, "parting_C6–H7_Å": 2.77, "bonded": "C to 1 N and 2 Ti (×2); C to 1 Ti; H to 1 Ti"}}, "at_the_top": {"bonds_to_the_slab_Å": {"C1–N(s)": [1.41], "C1–Ti(s)": [2.14, 2.33], "C2–Ti(s)": [2.62], "C4–Ti(s)": [2.42], "C6–N(s)": [1.4], "C6–Ti(s)": [2.15, 2.46], "H7–Ti(s)": [1.85]}, "own_bonds_Å": {"C1–C2": 1.38, "C2–H3": 1.1, "C2–C4": 1.5, "C4–H5": 1.1, "C4–C6": 1.43}, "bader_charge_e": -0.71, "bader_charges_e": {"C1": -0.11, "C2": -0.12, "H3": 0.02, "C4": -0.21, "H5": 0.01, "C6": 0.03, "H7": -0.34}, "work_function_eV": {"clean": 3.17, "with_it": 3.75}, "d_band_centre_of_the_bonded_atoms_when_clean_eV": 0.79, "largest_move_of_a_slab_atom_Å": 0.22, "wavenumbers_cm-1": "703i 181 263 286 447 500 581 630 689 715 737 821 857 917 1188 1225 1298 1329 1430 3005 3016", "structure_Å": "C1 0.00 0.00 1.22; C2 -0.44 -0.94 2.13; H3 -0.84 -0.57 3.08; C4 -0.19 -2.42 2.03; H5 0.15 -2.87 2.96; C6 -0.97 -3.29 1.20; H7 -2.66 -3.35 1.69; Ti(s) -1.78 -0.68 -0.12; Ti(s) 0.01 1.74 -0.04; N(s) 0.48 -0.46 -0.03; Ti(s) 1.02 -2.59 -0.06; Ti(s) -0.81 -5.03 -0.06; N(s) -1.24 -2.83 -0.10; Ti(s) -3.38 -3.34 -0.01"}}, "run_times": ["a search for a fragment's poses with the learned potential PET-MAD (103 atoms): 616 s on 16 vCPUs (Intel Xeon).", "a search for a step's saddles with the learned potential PET-MAD (103 atoms): 868 s on 16 vCPUs (AMD EPYC).", "rev-vdW-DF2 search for a saddle and its ends in our DFT code, with the learned potential PET-MAD choosing the steps (103 atoms): 364 s on 16 vCPUs (AMD EPYC).", "rev-vdW-DF2 relaxation of a slab in our DFT code (96 atoms): 72 s on 16 vCPUs (Intel Xeon).", "rev-vdW-DF2 single point on a slab in our DFT code, with a search for lower electronic states, 3 runs (96 to 103 atoms): 50 to 370 s each on 16 vCPUs (AMD EPYC, Intel Xeon).", "r²SCAN+rVV10 single point on a slab in our DFT code, with a search for lower electronic states, 2 runs (96 to 103 atoms): 131 to 215 s each on 16 vCPUs (AMD EPYC, Intel Xeon).", "optB88-vdW single point on a slab in our DFT code, with a search for lower electronic states, 2 runs (96 to 103 atoms): 54 to 105 s each on 16 vCPUs (AMD EPYC, Intel Xeon).", "RPBE single point on a slab in our DFT code, with a search for lower electronic states, 2 runs (96 to 103 atoms): 47 to 73 s each on 16 vCPUs (AMD EPYC, Intel Xeon).", "searches for saddles and their ends with a learned potential, and not DFT (103 atoms): 17 s on one shared H100.", "rev-vdW-DF2 force constants of an adsorbate by finite differences in our DFT code, 2 runs (103 atoms): 279 to 420 s each on 16 vCPUs (AMD EPYC)."]}